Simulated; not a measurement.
{"formula": "ScRhPdAl", "space_group": "F-43m", "property": "plasma frequency and Fermi velocity", "method": {"name": "r²SCAN", "program": "The DFT code and BoltzTraP2 26.3.1", "known_error": "In our tests on 28 metals, its plasma frequencies missed the measured ones by 13% in the median and were mostly too high, most of all in the magnets Fe and FeSn, at 1.7 and 2.6 times the measured."}, "notes": ["BoltzTraP2 interpolated the bands from 120 irreducible k-points. The sums over the Fermi surface are at 300 K, without spin–orbit coupling. The plasma frequency is Drude's, unscreened. All electrons are taken to have one mean free path λ, which isn't calculated. Correlations that make electrons heavier are left out."], "values": {"plasma_frequency_eV": 5.58, "rms_fermi_velocity_1e5_m_per_s": 5.67, "resistivity_times_mean_free_path_1e-16_ohm_m2": 9.41}, "structure": {"cell": {"a": 6.265}, "sites": [["Sc", "4a", 0, 0, 0], ["Rh", "4c", 0.25, 0.25, 0.25], ["Pd", "4d", 0.75, 0.75, 0.75], ["Al", "4b", 0.5, 0.5, 0.5]], "relaxed_in": "r²SCAN", "starting_structure": "a calculated one from the Alexandria database"}, "ground_state": {"method": "r²SCAN", "program": "dft", "energy_above_hull_meV_per_atom": 46, "magnetic_order": "none"}, "notes_on_the_results": {"notes": ["On their own k-mesh, these sums have 0.57 states per eV and atom at the Fermi level."]}, "run_times": {"this_property": ["r²SCAN single point with band energies, 3 runs (4 atoms, 9×9×9 k-mesh): from 9 s (bands at 56 k-points) to 11 s (bands at 320 k-points) on 4 vCPUs (AMD EPYC), summing to 31 s.", "BoltzTraP2, band interpolation and Boltzmann transport, 2 runs (4 atoms, 3 bands): 7 s (56 irreducible k-points) and 7 s (120 irreducible k-points) on 4 vCPUs (AMD EPYC).", "Together these used 3.0 vCPU-minutes."]}}